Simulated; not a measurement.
{"reaction": "RuBr3 + SiH4 → RuHBr2 + SiH3Br", "what": "Exchange of Br in ruthenium tribromide with SiH4, giving the hydride and SiH3–Br, in the gas", "about": "Each species is calculated as one uncharged molecule in vacuum, in its lowest form found, whatever its form in a real solid, liquid or vapour. Molecules are chosen to fill series, and some have never been made.", "series": ["Exchange of Br in MBr3 with SiH4, giving the hydride and SiH3–Br, in the gas", "Exchange of X in RuX3 with SiH4, giving the hydride and SiH3–X, in the gas", "Exchange of Br in RuBr3 with a co-reactant, in the gas"], "method": {"program": "The DFT code, in Gaussian basis sets, with all electrons and scalar relativity (X2C).", "structures": "Shapes, conformers and spins were searched with the learned potential OrbMol-v2. The lowest few of each spin were then relaxed in PBE0-D3(BJ), which also gave the harmonic vibrations. That used x2c-TZVPPall on C and H, and the energies' basis on other atoms.", "energies": "Single points on those structures, each with a search for lower electronic states, in x2c-TZVPPall (quadruple zeta from K on) with added diffuse functions, and with no counterpoise correction. Open shells are unrestricted, and so is a singlet where that lowers it. Each species has the spin that is lowest in ωB97M-V, which is the main method. ωB97M(2) is a double hybrid. Its second-order term can fail badly for a partly filled d shell, above all in the first row.", "CCSD(T)": "On restricted Hartree–Fock orbitals, in x2c-TZVPPall, plus MP2's change on going to x2c-QZVPPall with added diffuse functions. Hf to Hg instead have cc-pwCVTZ-PP and cc-pwCVQZ-PP, with core potentials. The valence is correlated, with any shells just under it, and the rest is frozen. It isn't extrapolated to a complete basis. Where CCSD(T)'s reference wasn't Hartree–Fock's lowest determinant, both runs of MP2 kept that reference, by maximum overlap. ", "thermal_terms": "An ideal gas at 1 bar, of rigid rotors with PBE0-D3(BJ)'s unscaled harmonic vibrations. The entropy of modes under about 100 cm⁻¹ is damped by Grimme's formula. Only one conformer counts, so entropies and free energies of floppy molecules are rough. All the methods share these terms, and the spin–orbit shift.", "charges_and_bond_orders": "Intrinsic charges and spin populations come from the DFT code's own form of intrinsic atomic orbitals, and bond orders are Wiberg–Mayer indices in similar orbitals.", "spin_orbit_coupling": "Its shift is that of self-consistent two-component PBE0, in a triple-zeta basis with spin–orbit core potentials on heavy atoms. A light degenerate radical has its first-order lowering instead, and a free F, Cl or Br atom has its hydride's shift plus that lowering (an atom's from the DFT code's built-in PBE atom)."}, "check_against_measurements": "This reaction counts as unchecked, as the check had too few cases like it. On 30 measured exchange enthalpies (nearly all the mean, per ligand, of replacing all of a centre's halides, methyls or hydrides with HF or water), ωB97M-V is off by a mean of 5 kJ/mol (11%), and passes the marks that were set beforehand.", "check_of_the_search": "Of 139 random reactions that were searched again, with 2.5 times the effort and other random starts, 0 of 263 species and 2 of 32 saddles came out over 4 kJ/mol lower. The largest fall in a barrier was 41 kJ/mol (13%). The reaction enthalpies moved by a mean of 0.1 kJ/mol (0.04%). That leaves out 1 whose repeat hadn't ended.", "doubts": ["Some of these results are doubtful; see the notes after them."], "products_less_reactants": {"enthalpy_at_298_K_kJ_per_mol": {"ωB97M-V": -46.6, "PBE0-D3(BJ)": -37.0, "r²SCAN-D4": -20.9, "ωB97M(2)": -30.6, "CCSD(T)": -40.4}, "agreement": "The 5 values agree on its sign. They span 26 kJ/mol, or 55% of ωB97M-V's.", "its_parts_kJ_per_mol": {"ωB97M-V electronic energy": -45.5, "spin–orbit shift": 0.6, "PBE0-D3(BJ) zero-point energy": -0.3, "heating to 298 K": -1.4}, "PBE0-D3(BJ)_entropy_at_298_K_J_per_mol_K": 16, "ωB97M-V_Gibbs_energy_at_1_bar_kJ_per_mol": {"298 K": -51, "500 K": -55, "700 K": -60}, "D3(BJ)_dispersion's_part_of_PBE0's_value_kJ_per_mol": 2.8}, "barrier": {"path": "One step, in the reactant's spin, in which one molecule of silane passes a hydrogen to the centre and takes the ligand, through a four-membered ring. No other mechanism was searched, and one may be faster. Oxidative addition followed by reductive elimination, a common path on a centre with d electrons to spare, wasn't searched.", "search": "It's the lowest found in 16 tries with the learned potential OrbMol-v2, refined in PBE0-D3(BJ). It was followed downhill to both sides in PBE0-D3(BJ) too.", "check_against_measurements": "This kind of step is unchecked, as the check had no such case. A check on 9 measured activation energies (of β-hydride elimination from alkyls of B, Al and Ga, and of the decay of SiH4, Si2H6 and GeH4) missed its marks, as only 5 gave a saddle in PBE0. With ωB97M-V added for such saddles, 9 of the same cases give one, and ωB97M-V is off by a mean of 10 kJ/mol (6.3%), and most on Si2H6, whose saddle lies under its products. Its changes between like molecules are 83% off, and too few are clear for a verdict.", "from_the_separate_reactants_to_the_saddle_without_tunnelling": {"enthalpy_at_298_K_kJ_per_mol": {"ωB97M-V": 3.6, "PBE0-D3(BJ)": -11.4, "r²SCAN-D4": -9.7, "ωB97M(2)": 4.0, "CCSD(T)": 0.1}, "agreement": "The 5 values disagree on its sign. They span 15 kJ/mol.", "its_parts_kJ_per_mol": {"ωB97M-V electronic energy": 3.5, "spin–orbit shift": 0.6, "PBE0-D3(BJ) zero-point energy": 2.7, "heating to 298 K": -3.1}, "PBE0-D3(BJ)_entropy_at_298_K_J_per_mol_K": -146, "ωB97M-V_Gibbs_energy_at_1_bar_kJ_per_mol": {"298 K": 47, "500 K": 77, "700 K": 106}, "D3(BJ)_dispersion's_part_of_PBE0's_value_kJ_per_mol": -18.3}, "saddle_in_PBE0-D3(BJ)": {"imaginary_wavenumber_cm⁻¹": 485, "breaking": [{"bond": "Si–H", "length_Å": 2.207, "order": 0.1}, {"bond": "Ru–Br", "length_Å": 2.498, "order": 0.5}], "forming": [{"bond": "Ru–H", "length_Å": 1.608, "order": 0.64}, {"bond": "Br–Si", "length_Å": 2.537, "order": 0.49}], "moving_hydrogen's_intrinsic_charge_e": -0.09, "centre's_intrinsic_charge_e": 0.78, "atoms_Å": "Ru 0.000 0.000 0.000; Br 1.686 -0.414 -1.640; Br -0.560 2.351 -0.126; Br -1.879 -0.748 1.466; Si 0.347 0.063 2.374; H 0.719 -1.277 0.662; H 0.700 -1.148 3.136; H -0.255 1.124 3.204; H 1.579 0.632 1.684"}}, "rates": {"method": "Transition-state theory for this one path, with no tunnelling or recrossing, for a free precursor molecule in 100 Pa of the co-reactant. It's capped where the step or its reverse would outrun the collisions of hard spheres 5 Å across. Oxidative addition followed by reductive elimination, a common path on a centre with d electrons to spare, wasn't searched. It's the forward rate alone, in the high-pressure limit, so a small molecule at a reactor's pressure can be far slower, and a surface far faster. The rates aren't checked against measurements, and an error of 10 kJ/mol changes one 8-fold at 300 °C. The methods share their entropies, whose error can be tenfold too, and isn't in the spread.", "200 °C": {"log10_of_the_rate_per_s": {"ωB97M-V": 1.9, "PBE0-D3(BJ)": 3.6, "r²SCAN-D4": 3.4, "ωB97M(2)": 1.9, "CCSD(T)": 2.3}, "spread_across_methods_in_powers_of_ten": 1.7, "in_ωB97M-V": {"set_by": "the saddle", "ΔH_kJ_per_mol": 5, "log10_of_the_prefactor_of_exp(−ΔH/RT)_per_s": 2.5}}, "300 °C": {"log10_of_the_rate_per_s": {"ωB97M-V": 2.1, "PBE0-D3(BJ)": 3.5, "r²SCAN-D4": 3.3, "ωB97M(2)": 2.1, "CCSD(T)": 2.4}, "spread_across_methods_in_powers_of_ten": 1.4, "in_ωB97M-V": {"set_by": "the saddle", "ΔH_kJ_per_mol": 6, "log10_of_the_prefactor_of_exp(−ΔH/RT)_per_s": 2.6}}, "400 °C": {"log10_of_the_rate_per_s": {"ωB97M-V": 2.2, "PBE0-D3(BJ)": 3.4, "r²SCAN-D4": 3.3, "ωB97M(2)": 2.2, "CCSD(T)": 2.5}, "spread_across_methods_in_powers_of_ten": 1.2, "in_ωB97M-V": {"set_by": "the saddle", "ΔH_kJ_per_mol": 7, "log10_of_the_prefactor_of_exp(−ΔH/RT)_per_s": 2.8}}}, "species": [{"species": "RuBr3", "name": "ruthenium tribromide", "formula": "Br3Ru", "spin": "quartet", "⟨S²⟩_in_ωB97M-V": 3.775, "spins_tried": ["doublet", "quartet", "sextet"], "electronic_energies_of_other_low_spins_over_this_one_kJ_per_mol": {"sextet": {"ωB97M-V": 31.3, "PBE0-D3(BJ)": 20.9, "r²SCAN-D4": 22.3, "ωB97M(2)": 35.6}, "doublet": {"ωB97M-V": 42.1, "PBE0-D3(BJ)": 44.6, "r²SCAN-D4": 48.5, "ωB97M(2)": 38.1}}, "starts_relaxed": {"by the learned potential": 54, "by DFT, until clearly higher": 15}, "in_PBE0-D3(BJ)": {"bonds_to_the_centre": [{"ligand": "Br", "count": 2, "distances_Å": {"Ru–Br": 2.34}, "bond_order": 0.89, "relaxed_force_constant_N_per_m": 218, "ligand's_intrinsic_charge_e": -0.32}, {"ligand": "Br", "count": 1, "distances_Å": {"Ru–Br": 2.303}, "bond_order": 1.08, "relaxed_force_constant_N_per_m": 232, "ligand's_intrinsic_charge_e": -0.17}], "angles_degrees": {"Br–Ru–Br": [105, 149]}, "centre's_charge_e": {"intrinsic": 0.81, "Bader": 0.96}, "centre's_intrinsic_spin_population": 2.42, "dipole_moment_D": 0.24, "highest_filled_level_eV": -7.73, "orbital_gap_eV": 3.09, "zero_point_energy_kJ_per_mol": 6.3, "entropy_at_298_K_J_per_mol_K": 381, "strongest_harmonic_infrared_bands_[cm⁻¹,km/mol]": [[305, 27], [330, 82]], "atoms_Å": "Ru 0.000 0.000 0.000; Br 1.275 -0.819 -1.783; Br 0.034 2.292 -0.231; Br -1.293 -0.408 1.907"}}, {"species": "SiH4", "name": "silane", "formula": "H4Si", "smiles": "[SiH4]", "spin": "singlet"}, {"species": "RuHBr2", "name": "dibromohydridoruthenium", "formula": "HBr2Ru", "spin": "quartet", "⟨S²⟩_in_ωB97M-V": 3.768, "spins_tried": ["doublet", "quartet", "sextet"], "electronic_energies_of_other_low_spins_over_this_one_kJ_per_mol": {"broken-symmetry doublet (a mixture of spins, with ⟨S²⟩ = 1.76 in ωB97M-V)": {"ωB97M-V": 57.5, "PBE0-D3(BJ)": 55.7, "r²SCAN-D4": 49.2, "ωB97M(2)": 58.1}}, "starts_relaxed": {"by the learned potential": 42, "by DFT, until clearly higher": 15}, "in_PBE0-D3(BJ)": {"bonds_to_the_centre": [{"ligand": "H", "count": 1, "distances_Å": {"Ru–H": 1.555}, "bond_order": 0.87, "relaxed_force_constant_N_per_m": 273, "ligand's_intrinsic_charge_e": -0.01}, {"ligand": "Br", "count": 2, "distances_Å": {"Ru–Br": 2.345}, "bond_order": 0.85, "relaxed_force_constant_N_per_m": 222, "ligand's_intrinsic_charge_e": -0.36}], "angles_degrees": {"Br–Ru–Br": [174], "Br–Ru–H": [93]}, "centre's_charge_e": {"intrinsic": 0.74, "Bader": 0.86}, "centre's_intrinsic_spin_population": 2.62, "dipole_moment_D": 0.44, "highest_filled_level_eV": -7.83, "orbital_gap_eV": 3.84, "zero_point_energy_kJ_per_mol": 20.1, "entropy_at_298_K_J_per_mol_K": 339, "strongest_harmonic_infrared_bands_[cm⁻¹,km/mol]": [[328, 105], [2161, 3]], "atoms_Å": "Ru 0.000 0.000 0.000; H -0.328 -0.095 -1.517; Br 1.674 1.609 -0.330; Br -1.618 -1.595 0.581"}}, {"species": "SiH3Br", "name": "bromosilane", "formula": "H3BrSi", "spin": "singlet", "starts_relaxed": {"by the learned potential": 16, "by DFT, until clearly higher": 3}, "in_PBE0-D3(BJ)": {"bonds_to_the_centre": [{"ligand": "H", "count": 3, "distances_Å": {"Si–H": 1.48}, "bond_order": 0.94, "relaxed_force_constant_N_per_m": 290, "ligand's_intrinsic_charge_e": -0.11}, {"ligand": "Br", "count": 1, "distances_Å": {"Si–Br": 2.217}, "bond_order": 0.96, "relaxed_force_constant_N_per_m": 234, "ligand's_intrinsic_charge_e": -0.28}], "angles_degrees": {"Br–Si–H": [108], "H–Si–H": [111]}, "centre's_charge_e": {"intrinsic": 0.62, "Bader": 2.69}, "dipole_moment_D": 1.25, "highest_filled_level_eV": -8.46, "orbital_gap_eV": 7.8, "zero_point_energy_kJ_per_mol": 67.2, "entropy_at_298_K_J_per_mol_K": 263, "strongest_harmonic_infrared_bands_[cm⁻¹,km/mol]": [[428, 40], [921, 284], [942, 96], [2240, 58], [2255, 161]], "atoms_Å": "Si 0.000 0.000 0.000; H -0.192 -1.029 -1.046; H -1.290 0.641 0.340; H 0.618 -0.595 1.205; Br 1.367 1.556 -0.791"}}], "notes_on_the_results": {"doubts": ["The DFT code warned of RuBr3 in CCSD(T) (reference not lowest), so that method's value is less sure."]}, "run_times": ["search over shapes, conformers and spins, with the learned potential OrbMol-v2, 4 runs (4 to 5 atoms): 10 to 30 s each on 4 vCPUs (AMD EPYC).", "PBE0-D3(BJ) relaxations and vibrations, in the DFT code, 4 runs (4 to 5 atoms): 10 to 9,921 s each on 4 vCPUs (AMD EPYC).", "single points in four functionals, with PBE0's charges and bond orders, in the DFT code, 7 runs (4 to 5 atoms): 12 to 493 s each on 4 vCPUs (AMD EPYC).", "PBE0 single points without and with spin–orbit coupling, in the DFT code, 5 runs (4 to 9 atoms): 2 to 242 s each on 4 vCPUs (AMD EPYC).", "CCSD(T) in a triple-zeta basis, and MP2 in a quadruple-zeta one, in the DFT code, 2 runs (4 atoms): 788 to 934 s each on 16 vCPUs (AMD EPYC, Intel Xeon).", "CCSD(T) in a triple-zeta basis, and MP2 in a quadruple-zeta one, in the DFT code, 2 runs (5 atoms): 5 to 7 s each on 4 vCPUs (AMD EPYC).", "CCSD(T) in a triple-zeta basis, and MP2 in a quadruple-zeta one, in the DFT code (4 atoms): 226 s on 8 vCPUs (AMD EPYC).", "search for the saddle point, with the learned potential OrbMol-v2 (9 atoms): 130 s on 4 vCPUs (AMD EPYC).", "PBE0-D3(BJ) saddle search and vibrations, in the DFT code (9 atoms): 6,069 s on 8 vCPUs (Intel Xeon).", "single points in four functionals, with PBE0's charges and bond orders, in the DFT code (9 atoms): 275 s on 8 vCPUs (AMD EPYC).", "CCSD(T) in a triple-zeta basis, and MP2 in a quadruple-zeta one, in the DFT code, in which at least one calculation stopped for want of memory (9 atoms): 450 s on 16 vCPUs (AMD EPYC).", "CCSD(T) in a triple-zeta basis, and MP2 in a quadruple-zeta one, in the DFT code (9 atoms): 1,121 s on 32 vCPUs (AMD EPYC)."]}